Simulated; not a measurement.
{"formula": "Sr3CrN4", "space_group": "Pbca", "property": "band gap", "method": {"name": "HSE06, without phonons or spin–orbit coupling, but for the values that name the coupling", "program": "dft", "known_error": "In our tests on eight compounds of Cr, Fe, Co or Ni without moments, HSE06's gap was always wider than the measured one, by 0.5 to 2.3 eV, about as much as it lay above plain r²SCAN's."}, "structure": {"cell": {"a": 9.559, "b": 11.228, "c": 10.17}, "sites": [["Sr", "8c", 0.0292, 0.1061, 0.1279], ["Sr", "8c", 0.1275, 0.6443, 0.0272], ["Sr", "8c", 0.1971, 0.114, 0.7188], ["Cr", "8c", 0.1957, 0.1117, 0.4016], ["N", "8c", 0.0694, 0.011, 0.3464], ["N", "8c", 0.1205, 0.221, 0.497], ["N", "8c", 0.1886, 0.5338, 0.5024], ["N", "8c", 0.2143, 0.6728, 0.2692]], "relaxed_in": "r²SCAN", "starting_structure": "a measured one from the Crystallography Open Database"}, "values": {"band_gap_eV": 2.56, "gap_type": "direct", "valence_top_at": "Γ", "conduction_bottom_at": "Γ", "least_direct_gap_eV": 2.56, "band_gap_with_spin_orbit_eV": 2.56}, "ground_state": {"method": "r²SCAN", "program": "dft", "energy_above_hull_meV_per_atom": 0, "band_gap_eV": 1.85, "magnetic_order": "none"}, "notes_on_the_results": {"notes": ["Spin–orbit coupling doesn't change the gap in r²SCAN on this structure, and so is taken not to change HSE06's."]}, "run_times": {"this_property": ["HSE06 single point with band energies (64 atoms, 4 k-points, bands at 4 k-points): 65 s on 32 vCPUs (AMD EPYC).", "r²SCAN+SOC single point with band energies (64 atoms, 8 k-points, with a search for the band edges over many further k-points): 4.1 min on 16 vCPUs (AMD EPYC).", "Together these used 1.7 vCPU-hours.", "Of these, the runs added for a study of the band edges with spin–orbit coupling (methods run: r²SCAN+SOC) used 66 vCPU-minutes.", "A calculation may also rest on runs that weren't added for it."]}}